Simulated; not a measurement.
{"series": "A film of polar (Pca2₁) Hf₀.₅Zr₀.₅O₂ (001), 8 cation planes thick, between Ti-ended TiN(111) electrodes", "what_changes": "the film's strain in its plane", "about": "These values are gathered from the members' own records, and the series may have further members that aren't given here. A pair of members is compared in the methods that have both. The methods disagree on it if two put it in opposite orders, each by more than any stated margin, and it's otherwise too close to tell if one is within that margin. Signs are counted likewise. A percentage is null where the mean size is within the margin. Agreement between methods doesn't show that they're right.", "quantities": [{"quantity": "the electron barrier at the top electrode, with the polarisation pointing towards it, with HSE06's band edges, in eV", "methods_and_checks": ["Each is a shorted, periodic stack at 0 K, relaxed in r²SCAN+rVV10 in VASP from one domain, with interfaces that the learned potential PET-MAD proposed. The other methods are single points on that structure. The electrodes are strained onto the film, by amounts and in cells that can differ between members. An alloy is one ordered arrangement. A stack with an electrode of pure Fe, Co or Ni has collinear spin, and any other has no spin, even if it's magnetic. A barrier is the distance from the Fermi level to the film's band edge, extrapolated to its outermost cations along the straight line of the electrostatic potential at its middle's atoms, whose slope is the field. In a polar (001) fluorite that line is fitted with a tail from each face, which falls to 31% a plane, so its field is the one that the middle would have without the faces' distortions. The values with HSE06's edges are r²SCAN+rVV10's, moved by HSE06's shift of the edge in the film's bulk, so for one bulk their changes are r²SCAN+rVV10's own. These ideal interfaces miss our marks against measured ones, which are rough, oxidised and full of defects. Our 52 barriers with HSE06's edges are a mean of 0.6 eV (28%) off, counting three that we couldn't calculate as wholly wrong, and their changes between electrodes 0.47 eV (94%), with 71% of signs right. In GaN the Fermi level always came out too near the valence band, by up to 1.2 eV. In our own tests, HSE06 in the whole stack differed from its edges alone by a mean of 0.15 eV, and by up to 0.7 (25%). An electrode twice as thick moved two stacks' barriers by up to 0.07 eV (3%), and Quantum ESPRESSO matched VASP's PBEsol barriers to a mean of 0.01 eV (under 1%). Faces of nearly the same energy can have very different barriers, and the search can miss a lower one. Between HfO₂, Hf₀.₅Zr₀.₅O₂ and ZrO₂ on one electrode, beyond the usual shift between those films, 30% of the barriers differed by over 0.25 eV (14% of their mean), and the worst by 2.5 eV, which can reverse the change on switching. So such a difference may come from the face that was found, and not from the film or electrode."], "members": [{"member": "at −2% strain", "note": "The film is reconstructed at the face that the polarisation points towards, which can move a barrier by several tenths of an eV.", "HSE06's edges on r²SCAN+rVV10's line-up": 1.01}, {"member": "at −1% strain", "HSE06's edges on r²SCAN+rVV10's line-up": 1.42}, {"member": "at the polar bulk's lattice", "note": "The film is reconstructed at the face that the polarisation points towards, which can move a barrier by several tenths of an eV.", "HSE06's edges on r²SCAN+rVV10's line-up": 0.81}, {"member": "at +1% strain", "note": "The film is reconstructed at the face that the polarisation points towards, which can move a barrier by several tenths of an eV.", "HSE06's edges on r²SCAN+rVV10's line-up": 1.12}, {"member": "at +2% strain", "note": "The film is reconstructed at the face that the polarisation points towards, which can move a barrier by several tenths of an eV. It has doubts on spin, carriers that may spill into the film in r²SCAN+rVV10 and a barrier that electrons in the film probably pin.", "HSE06's edges on r²SCAN+rVV10's line-up": 0.69}]}, {"quantity": "the electron barrier at the top electrode, with the polarisation pointing towards it, in eV", "methods_and_checks": ["Each is a shorted, periodic stack at 0 K, relaxed in r²SCAN+rVV10 in VASP from one domain, with interfaces that the learned potential PET-MAD proposed. The other methods are single points on that structure. The electrodes are strained onto the film, by amounts and in cells that can differ between members. An alloy is one ordered arrangement. A stack with an electrode of pure Fe, Co or Ni has collinear spin, and any other has no spin, even if it's magnetic. A barrier is the distance from the Fermi level to the film's band edge, extrapolated to its outermost cations along the straight line of the electrostatic potential at its middle's atoms, whose slope is the field. In a polar (001) fluorite that line is fitted with a tail from each face, which falls to 31% a plane, so its field is the one that the middle would have without the faces' distortions. These ideal interfaces miss our marks against measured ones, which are rough, oxidised and full of defects. Our 52 barriers with HSE06's edges are a mean of 0.6 eV (28%) off, counting three that we couldn't calculate as wholly wrong, and their changes between electrodes 0.47 eV (94%), with 71% of signs right. In GaN the Fermi level always came out too near the valence band, by up to 1.2 eV. In our own tests, HSE06 in the whole stack differed from its edges alone by a mean of 0.15 eV, and by up to 0.7 (25%). An electrode twice as thick moved two stacks' barriers by up to 0.07 eV (3%), and Quantum ESPRESSO matched VASP's PBEsol barriers to a mean of 0.01 eV (under 1%). Faces of nearly the same energy can have very different barriers, and the search can miss a lower one. Between HfO₂, Hf₀.₅Zr₀.₅O₂ and ZrO₂ on one electrode, beyond the usual shift between those films, 30% of the barriers differed by over 0.25 eV (14% of their mean), and the worst by 2.5 eV, which can reverse the change on switching. So such a difference may come from the face that was found, and not from the film or electrode."], "members": [{"member": "at −2% strain", "note": "The film is reconstructed at the face that the polarisation points towards, which can move a barrier by several tenths of an eV.", "r²SCAN+rVV10": 0.6, "PBEsol": 0.52, "LDA": 0.51, "RPBE": 0.54, "TASK": 0.71}, {"member": "at −1% strain", "r²SCAN+rVV10": 1.0, "PBEsol": 0.87, "LDA": 0.83, "RPBE": 0.9, "TASK": 1.21}, {"member": "at the polar bulk's lattice", "note": "The film is reconstructed at the face that the polarisation points towards, which can move a barrier by several tenths of an eV.", "r²SCAN+rVV10": 0.39, "PBEsol": 0.31, "LDA": 0.3, "RPBE": 0.32, "TASK": 0.51}, {"member": "at +1% strain", "note": "The film is reconstructed at the face that the polarisation points towards, which can move a barrier by several tenths of an eV.", "r²SCAN+rVV10": 0.69, "PBEsol": 0.62, "LDA": 0.6, "RPBE": 0.63, "TASK": 0.8}, {"member": "at +2% strain", "note": "The film is reconstructed at the face that the polarisation points towards, which can move a barrier by several tenths of an eV. It has doubts on spin, carriers that may spill into the film in r²SCAN+rVV10 and a barrier that electrons in the film probably pin.", "r²SCAN+rVV10": 0.26, "PBEsol": 0.27, "LDA": 0.28, "RPBE": 0.24, "TASK": 0.17}], "agreement": {"margin": 0.05, "all methods": {"on_each_member's_sign": {"agree": 5, "disagree": 0}, "on_each_pair's_order": {"agree": 9, "disagree": 0, "too_close_to_tell": 1}}, "PBEsol against r²SCAN+rVV10": {"on_each_member's_sign": {"agree": 5, "disagree": 0}, "on_each_pair's_order": {"agree": 9, "disagree": 0, "too_close_to_tell": 1}, "mean_difference": -0.07, "mean_absolute_difference_as_percent_of_the_mean_size": 12.6, "mean_absolute_difference_in_changes_between_members_as_percent_of_their_mean_size": 16.3}, "LDA against r²SCAN+rVV10": {"on_each_member's_sign": {"agree": 5, "disagree": 0}, "on_each_pair's_order": {"agree": 9, "disagree": 0, "too_close_to_tell": 1}, "mean_difference": -0.084, "mean_absolute_difference_as_percent_of_the_mean_size": 15.6, "mean_absolute_difference_in_changes_between_members_as_percent_of_their_mean_size": 21.3}, "RPBE against r²SCAN+rVV10": {"on_each_member's_sign": {"agree": 5, "disagree": 0}, "on_each_pair's_order": {"agree": 10, "disagree": 0}, "mean_difference": -0.062, "mean_absolute_difference_as_percent_of_the_mean_size": 10.5, "mean_absolute_difference_in_changes_between_members_as_percent_of_their_mean_size": 9.6}, "TASK against r²SCAN+rVV10": {"on_each_member's_sign": {"agree": 5, "disagree": 0}, "on_each_pair's_order": {"agree": 10, "disagree": 0}, "mean_difference": 0.092, "mean_absolute_difference_as_percent_of_the_mean_size": 21.8, "mean_absolute_difference_in_changes_between_members_as_percent_of_their_mean_size": 34.3}}}, {"quantity": "the electron barrier at the top electrode, with the polarisation pointing away from it, with HSE06's band edges, in eV", "methods_and_checks": ["Each is a shorted, periodic stack at 0 K, relaxed in r²SCAN+rVV10 in VASP from one domain, with interfaces that the learned potential PET-MAD proposed. The other methods are single points on that structure. The electrodes are strained onto the film, by amounts and in cells that can differ between members. An alloy is one ordered arrangement. A stack with an electrode of pure Fe, Co or Ni has collinear spin, and any other has no spin, even if it's magnetic. A barrier is the distance from the Fermi level to the film's band edge, extrapolated to its outermost cations along the straight line of the electrostatic potential at its middle's atoms, whose slope is the field. In a polar (001) fluorite that line is fitted with a tail from each face, which falls to 31% a plane, so its field is the one that the middle would have without the faces' distortions. The values with HSE06's edges are r²SCAN+rVV10's, moved by HSE06's shift of the edge in the film's bulk, so for one bulk their changes are r²SCAN+rVV10's own. These ideal interfaces miss our marks against measured ones, which are rough, oxidised and full of defects. Our 52 barriers with HSE06's edges are a mean of 0.6 eV (28%) off, counting three that we couldn't calculate as wholly wrong, and their changes between electrodes 0.47 eV (94%), with 71% of signs right. In GaN the Fermi level always came out too near the valence band, by up to 1.2 eV. In our own tests, HSE06 in the whole stack differed from its edges alone by a mean of 0.15 eV, and by up to 0.7 (25%). An electrode twice as thick moved two stacks' barriers by up to 0.07 eV (3%), and Quantum ESPRESSO matched VASP's PBEsol barriers to a mean of 0.01 eV (under 1%). Faces of nearly the same energy can have very different barriers, and the search can miss a lower one. Between HfO₂, Hf₀.₅Zr₀.₅O₂ and ZrO₂ on one electrode, beyond the usual shift between those films, 30% of the barriers differed by over 0.25 eV (14% of their mean), and the worst by 2.5 eV, which can reverse the change on switching. So such a difference may come from the face that was found, and not from the film or electrode."], "members": [{"member": "at −2% strain", "note": "The film is reconstructed at the face that the polarisation points towards, which can move a barrier by several tenths of an eV.", "HSE06's edges on r²SCAN+rVV10's line-up": 1.42}, {"member": "at −1% strain", "HSE06's edges on r²SCAN+rVV10's line-up": 1.41}, {"member": "at the polar bulk's lattice", "note": "The film is reconstructed at the face that the polarisation points towards, which can move a barrier by several tenths of an eV.", "HSE06's edges on r²SCAN+rVV10's line-up": 1.35}, {"member": "at +1% strain", "note": "The film is reconstructed at the face that the polarisation points towards, which can move a barrier by several tenths of an eV.", "HSE06's edges on r²SCAN+rVV10's line-up": 1.23}, {"member": "at +2% strain", "note": "The film is reconstructed at the face that the polarisation points towards, which can move a barrier by several tenths of an eV. It has doubts on spin, carriers that may spill into the film in r²SCAN+rVV10 and a barrier that electrons in the film probably pin.", "HSE06's edges on r²SCAN+rVV10's line-up": 1.16}]}, {"quantity": "the electron barrier at the top electrode, with the polarisation pointing away from it, in eV", "methods_and_checks": ["Each is a shorted, periodic stack at 0 K, relaxed in r²SCAN+rVV10 in VASP from one domain, with interfaces that the learned potential PET-MAD proposed. The other methods are single points on that structure. The electrodes are strained onto the film, by amounts and in cells that can differ between members. An alloy is one ordered arrangement. A stack with an electrode of pure Fe, Co or Ni has collinear spin, and any other has no spin, even if it's magnetic. A barrier is the distance from the Fermi level to the film's band edge, extrapolated to its outermost cations along the straight line of the electrostatic potential at its middle's atoms, whose slope is the field. In a polar (001) fluorite that line is fitted with a tail from each face, which falls to 31% a plane, so its field is the one that the middle would have without the faces' distortions. These ideal interfaces miss our marks against measured ones, which are rough, oxidised and full of defects. Our 52 barriers with HSE06's edges are a mean of 0.6 eV (28%) off, counting three that we couldn't calculate as wholly wrong, and their changes between electrodes 0.47 eV (94%), with 71% of signs right. In GaN the Fermi level always came out too near the valence band, by up to 1.2 eV. In our own tests, HSE06 in the whole stack differed from its edges alone by a mean of 0.15 eV, and by up to 0.7 (25%). An electrode twice as thick moved two stacks' barriers by up to 0.07 eV (3%), and Quantum ESPRESSO matched VASP's PBEsol barriers to a mean of 0.01 eV (under 1%). Faces of nearly the same energy can have very different barriers, and the search can miss a lower one. Between HfO₂, Hf₀.₅Zr₀.₅O₂ and ZrO₂ on one electrode, beyond the usual shift between those films, 30% of the barriers differed by over 0.25 eV (14% of their mean), and the worst by 2.5 eV, which can reverse the change on switching. So such a difference may come from the face that was found, and not from the film or electrode."], "members": [{"member": "at −2% strain", "note": "The film is reconstructed at the face that the polarisation points towards, which can move a barrier by several tenths of an eV.", "r²SCAN+rVV10": 1.01, "PBEsol": 0.87, "LDA": 0.81, "RPBE": 0.88, "TASK": 1.23}, {"member": "at −1% strain", "r²SCAN+rVV10": 1.0, "PBEsol": 0.82, "LDA": 0.78, "RPBE": 0.87, "TASK": 1.24}, {"member": "at the polar bulk's lattice", "note": "The film is reconstructed at the face that the polarisation points towards, which can move a barrier by several tenths of an eV.", "r²SCAN+rVV10": 0.93, "PBEsol": 0.78, "LDA": 0.76, "RPBE": 0.82, "TASK": 1.14}, {"member": "at +1% strain", "note": "The film is reconstructed at the face that the polarisation points towards, which can move a barrier by several tenths of an eV.", "r²SCAN+rVV10": 0.8, "PBEsol": 0.67, "LDA": 0.64, "RPBE": 0.7, "TASK": 1.02}, {"member": "at +2% strain", "note": "The film is reconstructed at the face that the polarisation points towards, which can move a barrier by several tenths of an eV. It has doubts on spin, carriers that may spill into the film in r²SCAN+rVV10 and a barrier that electrons in the film probably pin.", "r²SCAN+rVV10": 0.73, "PBEsol": 0.63, "LDA": 0.59, "RPBE": 0.65, "TASK": 0.92}], "agreement": {"margin": 0.05, "all methods": {"on_each_member's_sign": {"agree": 5, "disagree": 0}, "on_each_pair's_order": {"agree": 6, "disagree": 0, "too_close_to_tell": 4}}, "PBEsol against r²SCAN+rVV10": {"on_each_member's_sign": {"agree": 5, "disagree": 0}, "on_each_pair's_order": {"agree": 7, "disagree": 0, "too_close_to_tell": 3}, "mean_difference": -0.14, "mean_absolute_difference_as_percent_of_the_mean_size": 15.7, "mean_absolute_difference_in_changes_between_members_as_percent_of_their_mean_size": 23.7}, "LDA against r²SCAN+rVV10": {"on_each_member's_sign": {"agree": 5, "disagree": 0}, "on_each_pair's_order": {"agree": 6, "disagree": 0, "too_close_to_tell": 4}, "mean_difference": -0.178, "mean_absolute_difference_as_percent_of_the_mean_size": 19.9, "mean_absolute_difference_in_changes_between_members_as_percent_of_their_mean_size": 26.3}, "RPBE against r²SCAN+rVV10": {"on_each_member's_sign": {"agree": 5, "disagree": 0}, "on_each_pair's_order": {"agree": 7, "disagree": 0, "too_close_to_tell": 3}, "mean_difference": -0.11, "mean_absolute_difference_as_percent_of_the_mean_size": 12.3, "mean_absolute_difference_in_changes_between_members_as_percent_of_their_mean_size": 17.1}, "TASK against r²SCAN+rVV10": {"on_each_member's_sign": {"agree": 5, "disagree": 0}, "on_each_pair's_order": {"agree": 9, "disagree": 0, "too_close_to_tell": 1}, "mean_difference": 0.216, "mean_absolute_difference_as_percent_of_the_mean_size": 24.2, "mean_absolute_difference_in_changes_between_members_as_percent_of_their_mean_size": 14.5}}}, {"quantity": "the upward polarisation in the film's middle, as a share of the bulk's at the same strain, after relaxing from the upward state", "methods_and_checks": ["Each is a shorted, periodic stack at 0 K, relaxed in r²SCAN+rVV10 in VASP from one domain, with interfaces that the learned potential PET-MAD proposed. The other methods are single points on that structure. The electrodes are strained onto the film, by amounts and in cells that can differ between members. An alloy is one ordered arrangement. A stack with an electrode of pure Fe, Co or Ni has collinear spin, and any other has no spin, even if it's magnetic. The barriers' changes on switching also miss our mark. Eight are a mean of 0.7 eV (130%) from measured ones, which is worse than guessing no change. SrRuO₃'s screening length on BaTiO₃ is 2.1 and 3.4 times two measured ones. An electrode twice as thick moved two stacks' changes by 0.05 eV (14 and 10%). Faces of nearly the same energy can have very different barriers, and the search can miss a lower one. Between HfO₂, Hf₀.₅Zr₀.₅O₂ and ZrO₂ on one electrode, beyond the usual shift between those films, 30% of the barriers differed by over 0.25 eV (14% of their mean), and the worst by 2.5 eV, which can reverse the change on switching. So such a difference may come from the face that was found, and not from the film or electrode."], "members": [{"member": "at −2% strain", "note": "The film is reconstructed at the face that the polarisation points towards, which can move a barrier by several tenths of an eV.", "r²SCAN+rVV10": 0.92}, {"member": "at −1% strain", "r²SCAN+rVV10": 0.99}, {"member": "at the polar bulk's lattice", "note": "The film is reconstructed at the face that the polarisation points towards, which can move a barrier by several tenths of an eV.", "r²SCAN+rVV10": 0.9}, {"member": "at +1% strain", "note": "The film is reconstructed at the face that the polarisation points towards, which can move a barrier by several tenths of an eV.", "r²SCAN+rVV10": 0.95}, {"member": "at +2% strain", "note": "The film is reconstructed at the face that the polarisation points towards, which can move a barrier by several tenths of an eV. It has doubts on spin, carriers that may spill into the film in r²SCAN+rVV10 and a barrier that electrons in the film probably pin.", "r²SCAN+rVV10": 0.88}]}, {"quantity": "the top electrode's electron barrier with the polarisation pointing away from it, less that with it pointing towards it, in eV", "methods_and_checks": ["Each is a shorted, periodic stack at 0 K, relaxed in r²SCAN+rVV10 in VASP from one domain, with interfaces that the learned potential PET-MAD proposed. The other methods are single points on that structure. The electrodes are strained onto the film, by amounts and in cells that can differ between members. An alloy is one ordered arrangement. A stack with an electrode of pure Fe, Co or Ni has collinear spin, and any other has no spin, even if it's magnetic. A barrier is the distance from the Fermi level to the film's band edge, extrapolated to its outermost cations along the straight line of the electrostatic potential at its middle's atoms, whose slope is the field. In a polar (001) fluorite that line is fitted with a tail from each face, which falls to 31% a plane, so its field is the one that the middle would have without the faces' distortions. A cubic electrode on a perovskite starts from one registry in both polarities, and otherwise each polarity has its own lowest interfaces. A change in their bonding can outweigh the imperfect screening, and reverse the sign. The barriers' changes on switching also miss our mark. Eight are a mean of 0.7 eV (130%) from measured ones, which is worse than guessing no change. SrRuO₃'s screening length on BaTiO₃ is 2.1 and 3.4 times two measured ones. An electrode twice as thick moved two stacks' changes by 0.05 eV (14 and 10%). Faces of nearly the same energy can have very different barriers, and the search can miss a lower one. Between HfO₂, Hf₀.₅Zr₀.₅O₂ and ZrO₂ on one electrode, beyond the usual shift between those films, 30% of the barriers differed by over 0.25 eV (14% of their mean), and the worst by 2.5 eV, which can reverse the change on switching. So such a difference may come from the face that was found, and not from the film or electrode."], "members": [{"member": "at −2% strain", "note": "The film is reconstructed at the face that the polarisation points towards, which can move a barrier by several tenths of an eV.", "r²SCAN+rVV10": 0.41, "PBEsol": 0.35, "LDA": 0.3, "RPBE": 0.34, "TASK": 0.53}, {"member": "at −1% strain", "r²SCAN+rVV10": -0.01, "PBEsol": -0.05, "LDA": -0.05, "RPBE": -0.03, "TASK": 0.02}, {"member": "at the polar bulk's lattice", "note": "The film is reconstructed at the face that the polarisation points towards, which can move a barrier by several tenths of an eV.", "r²SCAN+rVV10": 0.54, "PBEsol": 0.47, "LDA": 0.46, "RPBE": 0.5, "TASK": 0.64}, {"member": "at +1% strain", "note": "The film is reconstructed at the face that the polarisation points towards, which can move a barrier by several tenths of an eV.", "r²SCAN+rVV10": 0.11, "PBEsol": 0.05, "LDA": 0.04, "RPBE": 0.07, "TASK": 0.22}, {"member": "at +2% strain", "note": "The film is reconstructed at the face that the polarisation points towards, which can move a barrier by several tenths of an eV. It has doubts on spin, carriers that may spill into the film in r²SCAN+rVV10 and a barrier that electrons in the film probably pin.", "r²SCAN+rVV10": 0.47, "PBEsol": 0.36, "LDA": 0.31, "RPBE": 0.41, "TASK": 0.75}], "agreement": {"margin": 0.05, "all methods": {"on_each_member's_sign": {"agree": 3, "disagree": 0, "too_close_to_tell": 2}, "on_each_pair's_order": {"agree": 8, "disagree": 1, "too_close_to_tell": 1}}, "PBEsol against r²SCAN+rVV10": {"on_each_member's_sign": {"agree": 3, "disagree": 0, "too_close_to_tell": 2}, "on_each_pair's_order": {"agree": 9, "disagree": 0, "too_close_to_tell": 1}, "mean_difference": -0.068, "mean_absolute_difference_as_percent_of_the_mean_size": 22.1, "mean_absolute_difference_in_changes_between_members_as_percent_of_their_mean_size": 10.3}, "LDA against r²SCAN+rVV10": {"on_each_member's_sign": {"agree": 3, "disagree": 0, "too_close_to_tell": 2}, "on_each_pair's_order": {"agree": 9, "disagree": 0, "too_close_to_tell": 1}, "mean_difference": -0.092, "mean_absolute_difference_as_percent_of_the_mean_size": 29.9, "mean_absolute_difference_in_changes_between_members_as_percent_of_their_mean_size": 19.2}, "RPBE against r²SCAN+rVV10": {"on_each_member's_sign": {"agree": 4, "disagree": 0, "too_close_to_tell": 1}, "on_each_pair's_order": {"agree": 10, "disagree": 0}, "mean_difference": -0.046, "mean_absolute_difference_as_percent_of_the_mean_size": 14.9, "mean_absolute_difference_in_changes_between_members_as_percent_of_their_mean_size": 8.2}, "TASK against r²SCAN+rVV10": {"on_each_member's_sign": {"agree": 4, "disagree": 0, "too_close_to_tell": 1}, "on_each_pair's_order": {"agree": 9, "disagree": 1}, "mean_difference": 0.128, "mean_absolute_difference_as_percent_of_the_mean_size": 41.6, "mean_absolute_difference_in_changes_between_members_as_percent_of_their_mean_size": 35.6}}}, {"quantity": "the top electrode's effective screening length, in Å", "methods_and_checks": ["Each is a shorted, periodic stack at 0 K, relaxed in r²SCAN+rVV10 in VASP from one domain, with interfaces that the learned potential PET-MAD proposed. The other methods are single points on that structure. The electrodes are strained onto the film, by amounts and in cells that can differ between members. An alloy is one ordered arrangement. A stack with an electrode of pure Fe, Co or Ni has collinear spin, and any other has no spin, even if it's magnetic. A barrier is the distance from the Fermi level to the film's band edge, extrapolated to its outermost cations along the straight line of the electrostatic potential at its middle's atoms, whose slope is the field. In a polar (001) fluorite that line is fitted with a tail from each face, which falls to 31% a plane, so its field is the one that the middle would have without the faces' distortions. The effective screening length is ε₀ times the barrier's change on switching, over the displacement field's. A cubic electrode on a perovskite starts from one registry in both polarities, and otherwise each polarity has its own lowest interfaces. A change in their bonding can outweigh the imperfect screening, and reverse the sign. The barriers' changes on switching also miss our mark. Eight are a mean of 0.7 eV (130%) from measured ones, which is worse than guessing no change. SrRuO₃'s screening length on BaTiO₃ is 2.1 and 3.4 times two measured ones. An electrode twice as thick moved two stacks' changes by 0.05 eV (14 and 10%). Faces of nearly the same energy can have very different barriers, and the search can miss a lower one. Between HfO₂, Hf₀.₅Zr₀.₅O₂ and ZrO₂ on one electrode, beyond the usual shift between those films, 30% of the barriers differed by over 0.25 eV (14% of their mean), and the worst by 2.5 eV, which can reverse the change on switching. So such a difference may come from the face that was found, and not from the film or electrode."], "members": [{"member": "at −2% strain", "note": "The film is reconstructed at the face that the polarisation points towards, which can move a barrier by several tenths of an eV.", "r²SCAN+rVV10": 0.033}, {"member": "at −1% strain", "r²SCAN+rVV10": -0.001}, {"member": "at the polar bulk's lattice", "note": "The film is reconstructed at the face that the polarisation points towards, which can move a barrier by several tenths of an eV.", "r²SCAN+rVV10": 0.05}, {"member": "at +1% strain", "note": "The film is reconstructed at the face that the polarisation points towards, which can move a barrier by several tenths of an eV.", "r²SCAN+rVV10": 0.01}, {"member": "at +2% strain", "note": "The film is reconstructed at the face that the polarisation points towards, which can move a barrier by several tenths of an eV. It has doubts on spin, carriers that may spill into the film in r²SCAN+rVV10 and a barrier that electrons in the film probably pin.", "r²SCAN+rVV10": 0.052}]}, {"quantity": "the field along the polarisation, in MV/cm", "methods_and_checks": ["Each is a shorted, periodic stack at 0 K, relaxed in r²SCAN+rVV10 in VASP from one domain, with interfaces that the learned potential PET-MAD proposed. The other methods are single points on that structure. The electrodes are strained onto the film, by amounts and in cells that can differ between members. An alloy is one ordered arrangement. A stack with an electrode of pure Fe, Co or Ni has collinear spin, and any other has no spin, even if it's magnetic. A barrier is the distance from the Fermi level to the film's band edge, extrapolated to its outermost cations along the straight line of the electrostatic potential at its middle's atoms, whose slope is the field. In a polar (001) fluorite that line is fitted with a tail from each face, which falls to 31% a plane, so its field is the one that the middle would have without the faces' distortions. A cubic electrode on a perovskite starts from one registry in both polarities, and otherwise each polarity has its own lowest interfaces. A change in their bonding can outweigh the imperfect screening, and reverse the sign. The barriers' changes on switching also miss our mark. Eight are a mean of 0.7 eV (130%) from measured ones, which is worse than guessing no change. SrRuO₃'s screening length on BaTiO₃ is 2.1 and 3.4 times two measured ones. An electrode twice as thick moved two stacks' changes by 0.05 eV (14 and 10%). Faces of nearly the same energy can have very different barriers, and the search can miss a lower one. Between HfO₂, Hf₀.₅Zr₀.₅O₂ and ZrO₂ on one electrode, beyond the usual shift between those films, 30% of the barriers differed by over 0.25 eV (14% of their mean), and the worst by 2.5 eV, which can reverse the change on switching. So such a difference may come from the face that was found, and not from the film or electrode."], "members": [{"member": "at −2% strain", "note": "The film is reconstructed at the face that the polarisation points towards, which can move a barrier by several tenths of an eV.", "r²SCAN+rVV10": -2.3, "PBEsol": -1.96, "LDA": -1.7, "RPBE": -1.91, "TASK": -2.97}, {"member": "at −1% strain", "r²SCAN+rVV10": 0.05, "PBEsol": 0.26, "LDA": 0.29, "RPBE": 0.19, "TASK": -0.14}, {"member": "at the polar bulk's lattice", "note": "The film is reconstructed at the face that the polarisation points towards, which can move a barrier by several tenths of an eV.", "r²SCAN+rVV10": -3.09, "PBEsol": -2.68, "LDA": -2.63, "RPBE": -2.86, "TASK": -3.66}, {"member": "at +1% strain", "note": "The film is reconstructed at the face that the polarisation points towards, which can move a barrier by several tenths of an eV.", "r²SCAN+rVV10": -0.61, "PBEsol": -0.3, "LDA": -0.22, "RPBE": -0.42, "TASK": -1.24}, {"member": "at +2% strain", "note": "The film is reconstructed at the face that the polarisation points towards, which can move a barrier by several tenths of an eV. It has doubts on spin, carriers that may spill into the film in r²SCAN+rVV10 and a barrier that electrons in the film probably pin.", "r²SCAN+rVV10": -2.75, "PBEsol": -2.06, "LDA": -1.81, "RPBE": -2.35, "TASK": -4.34}], "agreement": {"margin": 0.3, "all methods": {"on_each_member's_sign": {"agree": 3, "disagree": 0, "too_close_to_tell": 2}, "on_each_pair's_order": {"agree": 8, "disagree": 1, "too_close_to_tell": 1}}, "PBEsol against r²SCAN+rVV10": {"on_each_member's_sign": {"agree": 3, "disagree": 0, "too_close_to_tell": 2}, "on_each_pair's_order": {"agree": 9, "disagree": 0, "too_close_to_tell": 1}, "mean_difference": 0.392, "mean_absolute_difference_as_percent_of_the_mean_size": 22.3, "mean_absolute_difference_in_changes_between_members_as_percent_of_their_mean_size": 12.6}, "LDA against r²SCAN+rVV10": {"on_each_member's_sign": {"agree": 3, "disagree": 0, "too_close_to_tell": 2}, "on_each_pair's_order": {"agree": 9, "disagree": 0, "too_close_to_tell": 1}, "mean_difference": 0.526, "mean_absolute_difference_as_percent_of_the_mean_size": 29.9, "mean_absolute_difference_in_changes_between_members_as_percent_of_their_mean_size": 19.1}, "RPBE against r²SCAN+rVV10": {"on_each_member's_sign": {"agree": 4, "disagree": 0, "too_close_to_tell": 1}, "on_each_pair's_order": {"agree": 10, "disagree": 0}, "mean_difference": 0.27, "mean_absolute_difference_as_percent_of_the_mean_size": 15.3, "mean_absolute_difference_in_changes_between_members_as_percent_of_their_mean_size": 8.6}, "TASK against r²SCAN+rVV10": {"on_each_member's_sign": {"agree": 4, "disagree": 0, "too_close_to_tell": 1}, "on_each_pair's_order": {"agree": 9, "disagree": 1}, "mean_difference": -0.73, "mean_absolute_difference_as_percent_of_the_mean_size": 41.5, "mean_absolute_difference_in_changes_between_members_as_percent_of_their_mean_size": 34.4}}}]}